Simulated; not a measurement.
{"formula": "SrLa2Rh9", "space_group": "R-3m", "property": "optical response and colour of a metal", "method": {"name": "r²SCAN", "program": "dft", "known_error": "In our tests on 21 metals, its reflectance near 633 nm missed the measured one by 4 percentage points in the median, but by 19 to 28 in copper, TiN and AuAl₂, and in an earlier test by 38 in VN."}, "notes": ["The spectrum is that of independent particles, without local fields or spin–orbit coupling. The free electrons' damping isn't calculated, but taken as 0.1 eV. The transitions between bands are smeared by 0.1 eV, and their lifetimes, which would smooth peaks and dips, are left out.", "A reflectance is a flat surface's at normal incidence, and the colour is that of its mirror reflection in daylight. They and ε are means over polarisations. The film is free-standing and has that mean ε, and the sunlight is AM1.5G. The sphere is far smaller than the wavelength, and a value for a range is a mean over photon energy.", "r²SCAN misplaces the f levels of La, so the transitions from or to them are unreliable.", "The lowest plasmon is taken as the first energy at which ε₁ rises through zero with an ε₂ under 2, or under 5 if that zero is sharp. The strongest peak of energy loss can lie far higher. Over 8 eV ε₁ often grazes zero, so the plasmon can be many eV wide, and another zero could have counted. Its energy hasn't been tested against measurement."], "values": {"unscreened_plasma_energy_of_free_electrons_eV": 3.52, "least_unscreened_plasma_energy_over_polarisations_eV": 2.84, "polarisation_of_plasmon_and_onset": "across c", "lowest_plasmon_eV": 10.11, "interband_onset_eV": null, "reflectance_percent": {"450 nm": 58, "550 nm": 64, "633 nm": 66, "650 nm": 65}, "permittivity_at_633_nm": {"ε1": -9.9, "ε2": 28}, "interband_ε2": {"0.5 eV": 87, "0.75 eV": 59, "1 eV": 48, "1.25 eV": 43, "1.5 eV": 43, "2 eV": 27, "3 eV": 15, "5 eV": 8.0}, "plasmonic_quality_−ε1/ε2_at_633_nm": 0.35, "colour_CIELAB": {"L*": 83, "a*": 1, "b*": 5, "C*": 5}, "sunlight_absorbed_by_an_opaque_piece_percent": 35, "daylight_through_a_10_nm_film_percent": 19, "width_of_hyperbolic_range_eV": 0.0, "absorption_of_a_small_sphere_in_water_um2_per_um3": {"400 to 700 nm": 13, "700 to 1350 nm": 3.5}, "mean_interband_ε2_from_800_to_2500_nm": 53}, "structure": {"cell": {"a": 5.34, "c": 26.401}, "sites": [["Sr", "3a", 0, 0, 0], ["La", "6c", 0, 0, 0.1373], ["Rh", "3b", 0, 0, 0.5], ["Rh", "6c", 0, 0, 0.3319], ["Rh", "18h", 0.1652, 0.8348, 0.4141]], "relaxed_in": "r²SCAN", "starting_structure": "a calculated one from the Alexandria database"}, "ground_state": {"method": "r²SCAN", "program": "dft", "energy_above_hull_meV_per_atom": 11, "magnetic_order": "none"}, "notes_on_the_results": {"notes": ["The free electrons' plasma energy is 3.52 eV (3.8 across c and 2.8 along c). The plasmon is given for light polarised across c, where the crystal conducts best. With the transitions between bands, the lowest plasmon lies at 10.11 eV, where that polarisation's ε₁ rises through zero and ε₂, with the free electrons' part, is 0.98.", "For light polarised across c, the ε₂ of the transitions between bands is already over 1 at 0.3 eV, the lowest energy that is looked at, so no onset is given. A clear window, in which it stays under 1 just above the plasmon, is looked for only where the plasmon lies under 5 eV.", "At 633 nm, depending on the polarisation, it reflects 62% across c and 72% along c, a contrast of 10 points.", "The absorption of a small sphere of it in water has no strong, clear peak between 0.5 and 5 eV, but rises to 68 μm² per μm³ by 5 eV. The sphere's plasmon needs ε₁ near −3.5 and a small ε₂.", "From 0.82 eV to 1.41 eV, ε₁ is negative for one polarisation and positive for another. But to count as hyperbolic it has to be larger in size than ε₂ in both, and no such range is 0.05 eV wide. Within that stretch it comes nearest at 1.19 eV, where ε is −8.6 + 39i across c and 12 + 55i along c."]}, "run_times": {"this_property": ["r²SCAN single point with independent-particle optics (12 atoms, 256 k-points, 233 bands, k·p interpolation between the k-points): 2.6 min on 4 vCPUs (AMD EPYC)."]}}